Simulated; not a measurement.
{"formula": "Eu4CmO(BO3)3", "space_group": "Cm", "property": "magnetic ground state among collinear orders", "method": {"name": "r²SCAN", "program": "dft", "known_error": "On compounds of Ce, Yb and the actinides in our tests, it told rightly whether a magnet has a net moment or is an antiferromagnet in 29 of 41, and gave moments to 30 of 43 that have no magnetic order."}, "notes": ["The moments are spins alone, and a site's is that within a sphere whose radius is about 0.4 of its atom's shortest bond.", "A label such as Eu1 counts that element's sites, in the structure's order.", "The values with spin–orbit coupling rest on a further run, with no atom moved and the spins started along c. All the others leave it out.", "Nearly all the compounds of Cm from which the hull is built are copies of like elements' compounds, so a missing competing phase is likelier than usual.", "r²SCAN can make the volume of a compound of divalent Eu 5% too small.", "r²SCAN puts europium's filled 4f states too high, so the real gap may be much wider than r²SCAN's.", "With spin–orbit coupling a gap in r²SCAN is usually too narrow, so it needn't be nearer the real one than the gap without."], "caution": "Some of these results are doubtful; see the notes after them.", "values": {"magnetic_order": "ferrimagnetic", "kind_of_order_is_decided_in_this_method": true, "net_moment_μB_per_formula_unit": 21.0, "magnetisation_T": 0.96, "site_moments_μB": {"Eu1": 6.68, "Eu2": 6.71, "Cm": -6.33}, "with_spin_orbit": {"sizes_of_spin_moments_μB": {"Eu": 6.66, "Cm": 6.15}, "net_spin_moment_μB_per_formula_unit": 21.07}, "without_it_on_the_same_k_points": {"sizes_of_spin_moments_μB": {"Eu": 6.7, "Cm": 6.33}, "net_spin_moment_μB_per_formula_unit": 21.0}, "list_of_orders": [{"order": "the ground state's order (spins opposed in none of the Cm–Cm pairs at 3.75 Å, none of the Eu1–Eu2 pairs at 3.68 Å, none at 3.87 Å and all of the Cm–Eu1 pairs at 3.95 Å)", "energy_meV_per_magnetic_atom": 0}, {"order": "spins opposed in none of the Cm–Cm pairs at 3.75 Å, all of the Eu1–Eu2 pairs at 3.68 Å, none at 3.87 Å and all of the Cm–Eu1 pairs at 3.95 Å", "energy_meV_per_magnetic_atom": 4.6}, {"order": "spins opposed in none of the Cm–Cm pairs at 3.75 Å, half of the Eu1–Eu2 pairs at 3.68 Å, half at 3.87 Å and all of the Cm–Eu1 pairs at 3.95 Å", "energy_meV_per_magnetic_atom": 5.2}, {"order": "spins opposed in all of the Cm–Cm pairs at 3.75 Å, none of the Eu1–Eu2 pairs at 3.68 Å, half at 3.87 Å and all of the Cm–Eu1 pairs at 3.95 Å", "energy_meV_per_magnetic_atom": 9.8}]}, "structure": {"cell": {"a": 8.401, "b": 16.496, "c": 3.747, "beta": 101.73}, "sites": [["Eu", "4b", 0, 0.1105, 0], ["Eu", "4b", 0.1142, 0.3175, 0.3204], ["Cm", "2a", 0.3624, 0, 0.6739], ["B", "2a", 0.7316, 0, 0.3712], ["B", "4b", 0.3064, 0.1928, 0.7533], ["O", "2a", 0.198, 0, 0.1001], ["O", "2a", 0.5633, 0, 0.2851], ["O", "4b", 0.1531, 0.1727, 0.5648], ["O", "4b", 0.3158, 0.4275, 0.4151], ["O", "4b", 0.3311, 0.2638, 0.9489], ["O", "4b", 0.4369, 0.1413, 0.7419]], "relaxed_in": "r²SCAN", "starting_structure": "a guess, made by putting other elements into another crystal's structure, with its cell estimated from like compounds, by learned potentials and a fit to DFT's volumes"}, "ground_state": {"method": "r²SCAN", "program": "dft", "energy_above_hull_meV_per_atom": 22}, "notes_on_the_results": {"notes": ["By their coarse meshes of k-points, the list's energies can be several meV off.", "Going by its formulas, the lowest mixture of competing phases holds more trivalent Eu than the crystal does. r²SCAN binds that ion too weakly, and so puts the crystal too low against that mixture.", "Spins are parallel out to 3.87 Å, and opposed in all of the Cm–Eu1 pairs at 3.95 Å and in all at 3.98 Å.", "This is the lowest state found from 24 collinear starts. The list's distances and energies, per Eu or Cm atom, are from rougher runs with fewer k-points, on the structure relaxed from parallel spins. Some spins of a parallel start turned over by themselves, so there is no relaxed parallel state to compare with. The list leaves out further states, from +6.3 up."]}}